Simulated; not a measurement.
{"formula": "Ca3(BO3)2", "space_group": "R-3c", "property": "point defect", "of": {"defect": "La on Ca's site"}, "method": {"name": "HSE06 supercell at one k-point, with the atoms held where r²SCAN left them after a search in PBEsol, and corrected for its size", "program": "VASP 6.6.1, with our DFT code for the band gap and the permittivities, and pydefect 0.10.1 for the correction"}, "notes": ["Charges from +1 to −3 were calculated, in a supercell of 88 atoms whose images lie 10.7 Å apart. There, at one mean-value k-point, away from Γ, VASP relaxed 21 defect structures with PBEsol, and then, with r²SCAN, the best at each charge that the defect held. A relaxation stops, often at its first step in the second functional, once it is predicted to gain under 4 meV more in the first or 8 meV in the second, and that gain is counted. One that runs out of steps may have up to 50 meV left. The size correction (after Kumagai and Oba) uses a static permittivity of 9.1 to 12.4 by axis.", "VASP then ran HSE06 on five of the defect's structures and on the perfect cell, with the atoms held. Those are the states that were stable in r²SCAN or might become so, with any other spin that lay lowest in PBEsol but that neither of the two could hold, and the hybrid hasn't tested any other charge. The valence-band top is the perfect cell's highest level, moved by r²SCAN's step from its k-point to the true top, and the gap of 6.8 eV is HSE06's by our DFT code.", "Where La has a partly filled d or f shell, its levels are less sure, since its structures and spins come from semilocal functionals, and a hybrid too can misplace such a shell.", "This La has its usual valence at a charge of +1, so at −1 and −3 the last electrons may be trapped on the host's atoms beside it. Only the nearest neighbours are listed, so longer bonds may be left out.", "The remaining notes are on the crystal's structure and ground state.", "The gap in r²SCAN is typically 20 to 30% too narrow, by our tests."], "caution": "Some of these results are doubtful; see the notes after them.", "structure": {"cell": {"a": 8.624, "c": 11.773}, "sites": [["Ca", "18e", 0.3586, 0, 0.25], ["B", "12c", 0, 0, 0.1174], ["O", "36f", 0.0129, 0.1663, 0.385]], "relaxed_in": "r²SCAN", "starting_structure": "a measured one from the Crystallography Open Database"}, "values": {"host_band_gap_eV": 6.75, "stable_charges": null, "transition_levels": [{"charges": "+1/-1", "above_valence_band_eV": null, "below_conduction_band_eV": null}, {"charges": "-1/-3", "above_valence_band_eV": null, "below_conduction_band_eV": null}]}, "ground_state": {"method": "r²SCAN", "program": "our DFT code", "energy_above_hull_meV_per_atom": 0, "magnetic_order": "none"}, "notes_on_the_results": {"notes": ["The study in r²SCAN has these doubts. At a charge of −1, but for the move of the conduction-band bottom to HSE06's, electrons are bound hardly more deeply than in the perfect crystal, if at all, and may lie on the host. So that charge isn't counted. At a charge of −3, but for the move of the conduction-band bottom to HSE06's, electrons are bound hardly more deeply than in the perfect crystal, if at all, and may lie on the host. So that charge isn't counted. Whether a charge more negative than +1 is stable isn't known, since that turns on an energy that this method can't give. The hybrid ran only on its structures, so a level beside a charge of −1 and −3 isn't settled here either.", "As the Fermi level rises through the gap, the defect's charge seems to go from +1 to −1, then −3. (+1/−1) isn't settled, and came out 5.49 eV above the valence-band top and 1.27 eV below the conduction-band bottom. It takes more than one electron at once (negative U), and there the charge 0 lies 0.54 eV higher. (−1/−3) isn't settled, and came out 6.09 eV above the valence-band top and 0.66 eV below the conduction-band bottom. It takes more than one electron at once (negative U), and there the charge −2 lies 0.57 eV higher.", "Counting from the valence-band top, the study from r²SCAN's energies, in the same gap, has (+1/−1) at 5.41 eV; (−1/−3) at 6.01 eV. Not all of that study's levels are settled.", "At a charge of +1, it has 8 O at 2.38 to 2.62 Å and 2 B at 2.87 Å, where Ca had 8 O at 2.34 to 2.72 Å and 2 B at 2.80 Å. At a charge of −1, it has 8 O at 2.35 to 2.64 Å and 2 B at 2.91 to 2.95 Å, where Ca had 8 O at 2.34 to 2.72 Å and 2 B at 2.80 Å. At a charge of −3, it has 8 O at 2.40 to 2.66 Å and 2 B at 2.98 Å, where Ca had 8 O at 2.34 to 2.72 Å and 2 B at 2.80 Å.", "HSE06 often makes so wide a gap too narrow, by a few tenths of an eV or, in the widest, by over 2 eV, so levels may lie further from one edge or both than is given, and one just inside the true gap may be missed.", "The remaining notes are on the crystal's structure and ground state.", "Learned potentials relaxed some other structures of this formula and put them higher, and DFT didn't calculate them, so one may still be lower."], "on_the_method": {"known_error": "Twenty donors' levels were 0.13 eV from measured ones on average, but the eight deeper than 0.1 eV were 0.3 off and the worst 1.2."}}, "run_times": {"this_property": ["Our DFT code, r²SCAN single point (22 atoms, 50 k-points): 4 s on 4 vCPUs (AMD EPYC 9R45).", "Our DFT code, HSE06 single point with band energies (22 atoms, 3×3×3 k-mesh, bands at 1 k-point): 49 s on 16 vCPUs (AMD EPYC).", "Our DFT code, r²SCAN single point with band energies (22 atoms, 108 k-points, bands at 4 k-points): 10 s on 4 vCPUs (AMD EPYC).", "Our DFT code, r²SCAN DFPT Γ-point phonons, permittivity and Born charges with their ground state (22 atoms, 50 k-points, further k-points of its own for the field's response): 35 s on 16 vCPUs (AMD EPYC).", "pydefect, finite-size charge corrections, 26 runs: 2 to 4 s each on 4 vCPUs, summing to 66 s.", "Its runs, timed or not, include those on the perfect crystal, and the semilocal search for the defect's structures."]}}